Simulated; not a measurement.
{"formula": "TaAsO4", "space_group": "C2/m", "property": "electric field gradients and quadrupole couplings", "method": {"name": "r²SCAN+rVV10", "program": "dft", "known_error": "In our tests on 74 crystals, 83 quadrupole couplings of various elements lay typically 10% from the measured ones, and within 25% four times in five, though small ones can be far off."}, "notes": ["The gradients are for atoms at rest. Vzz is the tensor's principal value of largest size. A coupling is the size of eQVzz/h, for the isotope's tabulated quadrupole moment Q (Stone, IAEA, INDC(NDS)-0833, 2021). A site's number counts its element's sites in the structure's order.", "Spin–orbit coupling is left out, which can move the gradients at and beside Ta. In our tests it moved some heavy elements' by next to nothing, and Bi's in Bi₂Se₃ by over half.", "The remaining notes are on the crystal's structure and ground state.", "In a wide-gap oxide of Ti, V, Nb, Ta, Mo or W, the gap in r²SCAN+rVV10 is typically 0 to 15% below the measured edge of absorption, by our tests."], "caution": "Some of these results are doubtful; see the notes after them.", "structure": {"cell": {"a": 7.962, "b": 6.381, "c": 6.88, "beta": 107.61}, "sites": [["Ta", "4i", 0.1964, 0, 0.0593], ["As", "4i", 0.3386, 0, 0.6836], ["O", "4i", 0.0103, 0, 0.1843], ["O", "4i", 0.4352, 0, 0.2608], ["O", "8j", 0.1935, 0.3135, 0.1295]], "relaxed_in": "r²SCAN+rVV10", "starting_structure": "a calculated one from the Alexandria database"}, "values": {"sites": {"Ta": {"Vzz_1e21_V_per_m2": -28.2, "asymmetry": 0.11, "isotope": "181Ta", "quadrupole_coupling_size_MHz": 2164, "highest_NQR_line_MHz": 463}, "As": {"Vzz_1e21_V_per_m2": -28.7, "asymmetry": 0.33, "Vzz_axis": "at 51° to its shortest bond (to O)", "isotope": "75As", "quadrupole_coupling_size_MHz": 216, "highest_NQR_line_MHz": 110}, "O1": {"Vzz_1e21_V_per_m2": -2.24, "asymmetry": 0.95, "isotope": "17O", "quadrupole_coupling_size_MHz": 1.39, "highest_NQR_line_MHz": 0.371}, "O2": {"Vzz_1e21_V_per_m2": 9.53, "asymmetry": 0.04, "isotope": "17O", "quadrupole_coupling_size_MHz": 5.9, "highest_NQR_line_MHz": 1.77}, "O3": {"Vzz_1e21_V_per_m2": 8.87, "asymmetry": 0.81, "isotope": "17O", "quadrupole_coupling_size_MHz": 5.49, "highest_NQR_line_MHz": 1.5}}}, "ground_state": {"method": "r²SCAN+rVV10", "program": "dft", "energy_above_hull_meV_per_atom": 43, "magnetic_order": "none"}, "notes_on_the_results": {"notes": ["By Löwdin's projections, As's p orbital along the axis of Vzz holds 0.97 electrons, and the two across it 0.55 each on average. These counts move charge from anions to cations, so they compare only between sites with like neighbours, and to about 0.03 electron. In our tests such counts followed large changes of a gradient, but not always those of about 10%.", "Where the asymmetry is near 1, Vzz's sign and axis say little.", "The remaining notes are on the crystal's structure and ground state.", "Another structure of this formula, one built by analogy with a form of BiTaO₄, in space group P-1, lies 18 meV per atom below the crystal."]}, "run_times": {"this_property": ["r²SCAN+rVV10 single point with electric field gradients (12 atoms, 240 k-points): 7 s on 16 vCPUs (AMD EPYC).", "r²SCAN+rVV10 single point (12 atoms, 240 k-points): 7 s on 16 vCPUs (AMD EPYC).", "Together these used 3.7 vCPU-minutes."]}}